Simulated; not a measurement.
{"material": "amorphous SiO₂/largely crystalline HfO₂ with an oxide layer of 75% Y and 25% Ge", "family": "dipole layers between amorphous silica and largely crystalline hafnia", "design": {"dopant": "Y", "codopant": "Ge", "share": 25}, "added_cations_1e14_per_cm2": {"Ge": 1.81, "Y": 5.44}, "method": "Learned potentials made this structure. NEP89 quenched the two films, and PET-MAD relaxed them, and then, with every mass set to 25 u, melted the middle of the stack at 5000 K, held it at 3200 K for 4.5 ps, cooled it to 1400 K in 9 ps and then to 100 K, and relaxed it. r²SCAN at 500 eV (PAW, Γ point, dipole correction) then relaxed it for up to 12 steps, towards 0.12 eV/Å. Atoms tagged 0 stayed where the potentials put them, and those tagged 2 moved as one body. The undoped stacks' and crystalline oxides' values were calculated beforehand in the DFT code, with the same PAW files. A threshold shift is the vacuum step of a blank, which is the same stack with a layer of HfO₂, less this stack's.", "check_against_measurements": "This method missed its check: for six elements, differences between mean shifts were 0.32 V off, where 0.25 was allowed and predicting no change gives 0.44. That supports a large change's direction, and not its size. The other quantities are unchecked. No measured shift was compared for Ge. Measured with Y alone, in other stacks: −0.14 V for 0.1 nm of its oxide, and −0.22 V for 0.7 nm (Zheng et al., IEEE Transactions on Electron Devices, 2022).", "limits": "There is no silicon channel, gate metal or fixed charge, and the layer was put at the interface by hand. The potentials have no explicit long-range electrostatics. PET-MAD's energies favour large dipoles more than r²SCAN's do, so it probably exaggerates differences between layers. The slab's free faces can set its gap. The melt's height is fixed by an assumed volume for each oxide, which the added thickness mostly repeats.", "note": "This is one small glass. Its step scatters from glass to glass by 0.6 to 1.2 V, depending on the layer, so only the mean of many is a prediction. A state's shares are as the DFT code divides it among the atoms, and another division would give other shares.", "zero_of_the_shifts": "The blank only adds HfO₂ to HfO₂, which should shift nothing, yet its vacuum step lies 0.26 ± 0.05 V from that of the stack with no layer, for an unknown cause. So the zero of these shifts is unsure by about that much, and those from the blank were mostly more negative than the measured ones.", "threshold_shift_of_all_cells_V": {"mean": -0.322, "standard_error": 0.075, "cells": 128, "mean_from_the_stack_with_no_layer": -0.057}, "r2SCAN": {"vacuum_step_hafnia_less_silica_eV": -0.733, "slab_gap_eV": 4.337, "highest_filled_state_shares": {"Si": 0.0, "O": 0.94, "Hf": 0.04, "Y": 0.02, "Ge": 0.0}, "lowest_empty_state_shares": {"Si": 0.0, "O": 0.4, "Hf": 0.59, "Y": 0.0, "Ge": 0.0}, "threshold_shift_V": -0.868, "largest_force_left_eV_per_angstrom": 0.112, "dopants": {"Ge": {"effective_coordination_number": 3.96, "oxygen_bond_angstrom": 1.763, "share_of_its_oxygens_on_Si": 0.0, "share_of_its_oxygens_on_Hf": 0.38}, "Y": {"effective_coordination_number": 5.4, "oxygen_bond_angstrom": 2.272, "share_of_its_oxygens_on_Si": 0.32, "share_of_its_oxygens_on_Hf": 0.64}}, "Si_O_Si_bridges": 44, "oxygens_on_one_Si": 8, "O_O_bonds": 0}, "structure_from_the_learned_potentials": {"cell_angstrom": [10.5, 10.5, 29.0], "elements": "Si Si Si Si O Si O O O O O O O O Si O Si O O O O Si Si O Si O Si Si O Si O Si O O Si O O Si Si O Si O O O Si O Si O O O O O O O O Si O O O Si O O O O O O Si O O O Si O O O O Hf Hf Hf O O Hf O Hf O Hf O O Hf O O Hf Hf O O Hf Hf O O Hf Hf O O O O Hf O O Hf O Hf O O Hf O O O O O O O Hf O O O O Hf Hf O O O O O Hf Hf O O O O O O O O Hf Hf O O O O Y Y O O Y O Ge O O O O Y O Ge Y Y O", "tags": "101101010100101010011001100100000010100100011100110111110010110101011110122222222111122111122121111111221112212121212212111211212211122212122222111111111111111111111", "positions_angstrom": [[5.523, 9.723, 12.629], [0.029, 0.477, 6.146], [4.489, 1.125, 10.812], [1.495, 1.054, 9.855], [0.359, 4.674, 5.506], [10.061, 3.446, 10.634], [9.82, 3.483, 7.528], [9.634, 3.926, 12.094], [0.684, 6.24, 7.716], [6.943, 9.471, 11.904], [0.181, 1.954, 5.494], [3.672, 9.9, 7.798], [0.081, 7.147, 10.222], [10.15, 7.222, 5.517], [4.618, 3.823, 9.438], [7.643, 7.976, 5.595], [10.388, 5.963, 9.112], [6.54, 6.491, 7.393], [8.519, 3.264, 5.226], [5.07, 10.444, 9.853], [1.562, 8.517, 12.042], [5.299, 6.483, 8.405], [2.772, 0.63, 7.196], [7.437, 3.691, 13.966], [8.111, 8.634, 11.143], [7.267, 3.893, 7.448], [9.726, 9.904, 8.666], [5.391, 8.32, 15.34], [4.418, 3.445, 7.897], [9.18, 8.419, 6.022], [9.658, 9.838, 5.346], [4.358, 3.107, 6.326], [4.987, 6.878, 5.314], [2.139, 1.494, 8.424], [3.553, 5.038, 11.733], [1.559, 10.446, 6.354], [7.654, 7.092, 11.043], [0.732, 6.16, 6.086], [6.57, 6.749, 5.805], [5.273, 7.973, 9.025], [3.713, 6.039, 5.977], [9.44, 8.628, 7.641], [3.912, 6.239, 7.581], [5.159, 2.519, 10.262], [4.279, 9.243, 9.124], [3.109, 6.548, 11.411], [8.556, 4.02, 8.403], [9.779, 0.637, 7.59], [5.056, 0.758, 12.29], [0.196, 6.489, 12.949], [2.232, 6.563, 5.584], [0.471, 2.107, 10.541], [5.536, 5.218, 9.461], [9.447, 8.595, 12.18], [8.601, 3.244, 9.827], [0.226, 7.61, 11.794], [7.074, 5.351, 5.155], [8.817, 5.601, 8.726], [2.636, 4.376, 12.885], [9.993, 3.36, 5.917], [0.413, 4.609, 9.857], [2.843, 1.021, 10.808], [3.708, 4.437, 5.629], [0.606, 10.198, 9.543], [3.584, 1.677, 6.238], [5.023, 5.008, 12.465], [7.146, 3.866, 5.823], [3.338, 4.247, 10.322], [3.001, 8.714, 9.94], [8.604, 9.541, 9.831], [3.016, 8.144, 11.446], [5.812, 2.971, 5.593], [0.366, 8.028, 19.28], [0.692, 6.716, 23.792], [7.695, 6.716, 23.785], [4.195, 0.097, 22.315], [5.944, 2.762, 23.415], [7.694, 0.099, 22.316], [5.944, 4.232, 22.023], [9.446, 6.761, 21.83], [9.443, 2.761, 23.422], [7.746, 6.338, 14.033], [4.041, 9.648, 18.248], [7.774, 2.731, 19.722], [0.55, 9.16, 17.402], [5.945, 6.76, 21.83], [9.445, 4.232, 22.031], [4.076, 4.307, 18.464], [0.406, 0.206, 16.134], [4.049, 5.612, 20.155], [7.728, 9.387, 17.651], [7.695, 5.347, 22.312], [7.69, 3.909, 23.843], [0.719, 5.668, 20.242], [0.695, 5.349, 22.318], [7.561, 4.292, 18.506], [4.318, 2.791, 19.884], [9.891, 2.404, 17.964], [4.037, 4.624, 14.597], [2.557, 1.63, 19.656], [4.221, 0.286, 20.114], [4.336, 4.855, 16.541], [2.441, 1.512, 21.833], [2.443, 9.485, 22.031], [9.342, 1.288, 19.669], [5.939, 0.048, 18.056], [5.932, 5.481, 18.438], [0.692, 0.099, 22.318], [5.946, 1.509, 21.832], [5.965, 6.908, 19.781], [2.44, 6.763, 21.834], [2.537, 0.4, 18.096], [4.194, 5.348, 22.314], [4.224, 8.907, 16.336], [4.196, 6.714, 23.788], [2.408, 8.321, 18.047], [9.443, 9.484, 22.026], [4.195, 3.907, 23.841], [4.681, 6.929, 14.814], [5.945, 9.481, 22.026], [5.975, 1.541, 19.608], [7.62, 0.272, 20.204], [7.7, 5.575, 20.238], [0.694, 1.467, 23.793], [9.386, 5.273, 18.254], [9.496, 6.669, 19.698], [2.444, 2.761, 23.418], [1.031, 7.957, 15.776], [7.693, 9.158, 23.843], [0.691, 9.159, 23.844], [9.445, 10.258, 18.382], [0.732, 0.777, 20.212], [2.296, 6.961, 19.652], [2.443, 8.012, 23.419], [4.195, 9.156, 23.842], [0.694, 3.909, 23.845], [4.383, 8.082, 19.508], [7.694, 1.466, 23.792], [7.602, 7.963, 19.126], [4.193, 1.465, 23.787], [2.444, 4.234, 22.029], [9.444, 1.512, 21.836], [5.944, 8.01, 23.415], [9.443, 8.01, 23.416], [4.306, 8.741, 12.189], [5.907, 2.858, 17.941], [2.264, 3.195, 18.409], [2.078, 5.001, 15.329], [9.627, 7.617, 14.738], [0.6, 4.396, 13.762], [8.129, 0.934, 16.224], [5.704, 9.475, 14.207], [2.878, 6.973, 16.283], [10.439, 2.894, 15.433], [8.155, 4.9, 15.003], [2.387, 5.731, 18.097], [9.252, 8.351, 16.778], [9.811, 5.447, 15.358], [7.571, 4.185, 16.478], [0.672, 4.247, 17.217], [4.637, 2.834, 14.733], [9.809, 1.52, 16.357], [7.244, 5.259, 12.152], [6.416, 2.372, 15.778], [6.726, 8.291, 16.246]]}, "structure_after_r2SCAN": {"cell_angstrom": [10.5, 10.5, 29.0], "elements": "Si Si Si Si O Si O O O O O O O O Si O Si O O O O Si Si O Si O Si Si O Si O Si O O Si O O Si Si O Si O O O Si O Si O O O O O O O O Si O O O Si O O O O O O Si O O O Si O O O O Hf Hf Hf O O Hf O Hf O Hf O O Hf O O Hf Hf O O Hf Hf O O Hf Hf O O O O Hf O O Hf O Hf O O Hf O O O O O O O Hf O O O O Hf Hf O O O O O Hf Hf O O O O O O O O Hf Hf O O O O Y Y O O Y O Ge O O O O Y O Ge Y Y O", "tags": "101101010100101010011001100100000010100100011100110111110010110101011110122222222111122111122121111111221112212121212212111211212211122212122222111111111111111111111", "positions_angstrom": [[5.447, 9.765, 12.593], [0.029, 0.477, 6.146], [4.421, 1.158, 10.815], [1.46, 1.07, 9.848], [0.359, 4.674, 5.506], [10.018, 3.46, 10.635], [9.82, 3.483, 7.528], [9.564, 3.932, 12.076], [0.684, 6.24, 7.716], [6.864, 9.569, 11.846], [0.181, 1.954, 5.494], [3.672, 9.9, 7.798], [0.032, 7.23, 10.164], [10.15, 7.222, 5.517], [4.567, 3.852, 9.435], [7.643, 7.976, 5.595], [10.376, 5.987, 9.112], [6.54, 6.491, 7.393], [8.519, 3.264, 5.226], [5.022, 10.48, 9.862], [1.486, 8.623, 12.008], [5.299, 6.483, 8.405], [2.772, 0.63, 7.196], [7.274, 4.024, 13.873], [8.029, 8.751, 11.071], [7.267, 3.893, 7.448], [9.726, 9.904, 8.666], [5.245, 8.445, 15.317], [4.418, 3.445, 7.897], [9.18, 8.419, 6.022], [9.658, 9.838, 5.346], [4.358, 3.107, 6.326], [4.987, 6.878, 5.314], [2.139, 1.494, 8.424], [3.372, 5.108, 11.664], [1.559, 10.446, 6.354], [7.575, 7.218, 10.93], [0.732, 6.16, 6.086], [6.57, 6.749, 5.805], [5.243, 7.976, 9.028], [3.713, 6.039, 5.977], [9.44, 8.628, 7.641], [3.912, 6.239, 7.581], [5.076, 2.56, 10.285], [4.261, 9.258, 9.132], [2.922, 6.61, 11.319], [8.556, 4.02, 8.403], [9.779, 0.637, 7.59], [4.962, 0.797, 12.295], [0.036, 6.637, 12.88], [2.232, 6.563, 5.584], [0.432, 2.126, 10.506], [5.523, 5.227, 9.472], [9.374, 8.747, 12.076], [8.586, 3.228, 9.802], [0.139, 7.736, 11.726], [7.074, 5.351, 5.155], [8.817, 5.601, 8.726], [2.435, 4.469, 12.801], [9.993, 3.36, 5.917], [0.38, 4.647, 9.889], [2.784, 1.036, 10.819], [3.708, 4.437, 5.629], [0.59, 10.198, 9.548], [3.584, 1.677, 6.238], [4.834, 5.158, 12.4], [7.146, 3.866, 5.823], [3.255, 4.31, 10.245], [2.948, 8.769, 9.907], [8.533, 9.645, 9.765], [2.927, 8.206, 11.41], [5.812, 2.971, 5.593], [0.138, 8.365, 19.148], [0.43, 7.087, 23.666], [7.433, 7.086, 23.659], [3.932, 0.468, 22.188], [5.682, 3.132, 23.289], [7.432, 0.47, 22.19], [5.682, 4.603, 21.896], [9.184, 7.131, 21.703], [9.181, 3.132, 23.296], [7.56, 6.666, 13.912], [3.81, 9.938, 18.12], [7.524, 3.072, 19.635], [0.369, 9.513, 17.29], [5.683, 7.13, 21.703], [9.183, 4.603, 21.905], [3.811, 4.613, 18.383], [0.185, 0.547, 16.019], [3.791, 5.955, 20.04], [7.518, 9.697, 17.555], [7.433, 5.718, 22.186], [7.428, 4.28, 23.716], [0.458, 6.016, 20.117], [0.432, 5.72, 22.192], [7.319, 4.63, 18.413], [4.061, 3.098, 19.752], [9.606, 2.74, 17.861], [3.812, 4.846, 14.526], [2.293, 1.915, 19.52], [3.963, 0.608, 19.965], [4.099, 5.053, 16.457], [2.179, 1.883, 21.706], [2.181, 9.856, 21.905], [9.082, 1.625, 19.556], [5.706, 0.338, 17.922], [5.67, 5.793, 18.336], [0.43, 0.47, 22.192], [5.684, 1.88, 21.706], [5.736, 7.239, 19.654], [2.178, 7.134, 21.708], [2.238, 0.632, 17.988], [3.932, 5.718, 22.187], [4.047, 9.106, 16.234], [3.934, 7.085, 23.662], [2.197, 8.594, 17.919], [9.181, 9.854, 21.9], [3.933, 4.277, 23.714], [4.512, 7.081, 14.762], [5.683, 9.852, 21.899], [5.731, 1.857, 19.477], [7.367, 0.6, 20.065], [7.45, 5.917, 20.113], [0.431, 1.837, 23.667], [9.132, 5.619, 18.148], [9.237, 7.036, 19.569], [2.182, 3.132, 23.292], [0.854, 8.295, 15.654], [7.43, 9.528, 23.716], [0.429, 9.53, 23.717], [9.226, 10.588, 18.274], [0.472, 1.117, 20.094], [2.037, 7.27, 19.531], [2.181, 8.382, 23.293], [3.933, 9.527, 23.716], [0.432, 4.28, 23.719], [4.169, 8.421, 19.396], [7.432, 1.837, 23.665], [7.405, 8.292, 19.047], [3.931, 1.835, 23.661], [2.182, 4.604, 21.903], [9.181, 1.883, 21.709], [5.682, 8.38, 23.289], [9.181, 8.381, 23.289], [4.25, 8.749, 12.148], [5.705, 3.161, 17.842], [1.996, 3.472, 18.289], [1.863, 5.265, 15.245], [9.479, 7.908, 14.642], [0.401, 4.582, 13.721], [7.893, 1.226, 16.125], [5.65, 9.538, 14.162], [2.651, 7.237, 16.17], [10.181, 3.201, 15.358], [7.94, 5.26, 14.928], [2.142, 6.013, 17.987], [9.06, 8.712, 16.643], [9.6, 5.757, 15.295], [7.304, 4.555, 16.378], [0.42, 4.576, 17.136], [4.462, 3.074, 14.619], [9.564, 1.828, 16.271], [7.027, 5.459, 12.084], [6.219, 2.699, 15.695], [6.524, 8.407, 16.29]]}, "run_times": ["melt and quench of 2 cells with the learned potential PET-MAD, 64 runs (165 atoms): 2,286 to 6,324 s each on 4 vCPUs (AMD EPYC, Intel Xeon).", "r²SCAN relaxation, 128 runs (165 atoms): 93 to 1,275 s each on 16 vCPUs (AMD EPYC, Intel Xeon).", "HSE06 single point, 4 runs (165 atoms): 415 to 929 s each on 16 vCPUs (AMD EPYC, Intel Xeon)."]}